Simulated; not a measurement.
{"step": "C• + H₂ → C–H + H", "site": "a dangling bond on C, backed by three Si", "place": "0.8 Å into the 4H-SiC from interface 2, the C face, (000-1), of 4H-SiC under SiO₂", "stack": "SiO₂ on the polar faces of 4H-SiC (model 2)", "series": ["the step X• + H₂ → X–H + H (X is the site's own atom), at the dangling bonds in a stack of SiO₂ on the polar faces of 4H-SiC (model 2)"], "model": "The clean cell has 280 atoms and is 11.1 × 11.1 Å in the plane. It repeats 15 Å of 4H-SiC and 11 Å of amorphous SiO₂, with no vacuum. In the plane the 4H-SiC has r²SCAN's lattice constant (a = 3.078 Å). The film is one small, fully bonded network of about 2.3 g/cm³, which stands in for the glass. Interface 1 has 11 Si–O bonds to the film, with one C adatom on three Si. Interface 2 has six C–Si and three C–O bonds to the film. The cell is one of 48 networks that were annealed by switching bonds under a model of springs, with eight H atoms on chosen sorts of site. The learned potential PET-MAD relaxed the lowest, and r²SCAN chose among eight for a low energy, a clean gap, a small field in the channel and a usual density. The cell was aged until 47 anneals and pushes with PET-MAD proposed nothing that r²SCAN put 0.01 eV lower. r²SCAN then relaxed its atoms and its period. A real interface has many local structures, and this is only one. The disorder of so small a cell leaves a built-in field of about 0.6 V/nm in the film, in HSE06, which shifts its levels with depth.", "method": "Plane-wave PAW DFT in our DFT code, with waves that fade out about a cutoff of 510 eV and end at 561, the one k-point (¼, ¼, ¼) and 0.01 eV of Gaussian smearing. A model of springs sketched routes for this step, with its possible partners and the sides from which they meet. A learned potential followed those, and proposed 2 routes. The meta-GGA r²SCAN took a single point at each one's top, and relaxed the ends of each, with all atoms free in a fixed lattice. It ran a climbing-image nudged elastic band of five inner images on 1 of them. The screened hybrid HSE06 then relaxed that route's ends and band again. The values in the double range-separated hybrid HISS and the long-range corrected hybrid LC-ωPBE are single points on HSE06's structures. The values in r²SCAN+rVV10 and the GGA RPBE are single points on r²SCAN's structures. The periodic images of each stage's fitted dipole are removed by this study's own model of layered dielectrics. Every functional's start, top and end were solved with a search for lower electronic states. This is one step at one site of one model, and another mechanism can be lower. The energies have no vibrations, tunnelling or temperature.", "known_errors": "Against 10 measured activation energies of H₂'s reaction with dangling bonds and of the H's loss, with zero-point terms, HSE06 was 0.35 eV off on average (16% of their size). That missed our marks, but beat predicting no change between like cases. The others' mean misses were: HISS 0.36 eV (17%), r²SCAN 0.39 eV (18%). At the Si and Ge of a channel, its barriers counted from H₂ in the gas were on average 0.33 eV too low (21%), and its energies to free an H atom 0.48 eV too high (18%). Some of the measured barriers count from H₂ dissolved in the oxide, which could move that first error by 0.1 eV (6%) either way. Those are all in Si, SiGe, SiC or SiO₂, and no other material's, passivant's or step's energy was checked. In 162 cases drawn at random, a wider search from another seed found a top over 0.1 eV lower in r²SCAN for 11, by up to 1.05 eV (65% of its barrier). In 124 cases, VASP's r²SCAN barrier on the same structures differed by 0.01 eV on average (0.9%). A site alone was relaxed once from the clean stack's structure, with no search for lower forms. ", "notes": ["In HSE06 and r²SCAN the start lies under 0.03 eV below the top, and so is hardly a minimum.", "In RPBE the top's final energy lies 0.02 eV under an end's, which stands for it."], "conventions": "The reaction energy is the end's less the start's. Each is this route's own local minimum, with the reactants or the products side by side, and their lowest form can lie well under it. Atoms keep their numbers in the clean stack, but for added ones and the site's own H, which follow those, and z runs across the layers. Each near atom is given in one periodic image, so a bond may cross the cell's edge. An IAO charge is an atom's charge in our DFT code's intrinsic atomic orbitals.", "bonds_in_HSE06": {"broken": ["H281–H282"], "formed": ["C6–H281"]}, "barrier_eV": {"HSE06": 0.01, "HISS": 0.06, "LC-ωPBE": 0.04, "r²SCAN": 0.02, "r²SCAN+rVV10": 0.01, "RPBE": 0.0}, "reverse_barrier_eV": {"HSE06": 0.16, "HISS": 0.24, "LC-ωPBE": 0.31, "r²SCAN": 0.12, "r²SCAN+rVV10": 0.12, "RPBE": 0.04}, "reaction_energy_eV": {"HSE06": -0.15, "HISS": -0.17, "LC-ωPBE": -0.27, "r²SCAN": -0.1, "r²SCAN+rVV10": -0.11, "RPBE": -0.04}, "eV over the neutral dangling bond alone and H₂ in the gas": {"start": {"HSE06": 0.92, "HISS": 0.88, "LC-ωPBE": 0.99, "r²SCAN": 0.88, "r²SCAN+rVV10": 0.77, "RPBE": 1.32}, "top": {"HSE06": 0.93, "HISS": 0.95, "LC-ωPBE": 1.03, "r²SCAN": 0.89, "r²SCAN+rVV10": 0.79, "RPBE": 1.32}, "end": {"HSE06": 0.77, "HISS": 0.71, "LC-ωPBE": 0.72, "r²SCAN": 0.78, "r²SCAN+rVV10": 0.66, "RPBE": 1.27}}, "eV over the neutral passivated site alone and a free H atom": {"start": {"HSE06": 0.82, "HISS": 0.81, "LC-ωPBE": 0.97, "r²SCAN": 0.59, "r²SCAN+rVV10": 0.53, "RPBE": 0.93}, "top": {"HSE06": 0.83, "HISS": 0.88, "LC-ωPBE": 1.01, "r²SCAN": 0.6, "r²SCAN+rVV10": 0.54, "RPBE": 0.93}, "end": {"HSE06": 0.66, "HISS": 0.64, "LC-ωPBE": 0.7, "r²SCAN": 0.48, "r²SCAN+rVV10": 0.41, "RPBE": 0.88}}, "reaction_energy_between_the_separated_parts_eV": {"HSE06": 0.11, "HISS": 0.07, "LC-ωPBE": 0.02, "r²SCAN": 0.29, "r²SCAN+rVV10": 0.25, "RPBE": 0.39}, "agreement_of_the_functionals": {"spread_of_the_barrier": "0.06 eV, where HSE06's barrier is 0.01 eV", "all_give_the_reaction_energy_one_sign": true}, "paths": {"HSE06": {"distance_along_it_angstrom": [0.0, 0.19, 0.33, 0.51, 0.66, 0.83, 1.0], "uncorrected_energy_eV": [0.0, 0.0, 0.01, -0.04, -0.11, -0.14, -0.15], "lengths_angstrom": {"C6–H281": [1.71, 1.61, 1.45, 1.23, 1.14, 1.11, 1.11], "H281–H282": [0.77, 0.79, 0.84, 1.02, 1.22, 1.41, 1.53]}}, "r²SCAN": {"distance_along_it_angstrom": [0.0, 0.18, 0.38, 0.52, 0.65, 0.82, 0.94], "uncorrected_energy_eV": [0.0, 0.0, 0.02, -0.02, -0.07, -0.1, -0.1], "lengths_angstrom": {"C6–H281": [1.71, 1.61, 1.41, 1.23, 1.15, 1.12, 1.11], "H281–H282": [0.77, 0.79, 0.86, 1.02, 1.2, 1.36, 1.46]}}}, "hydrogen's_vibrations_in_r²SCAN": {"moving_atoms_with_all_others_held": ["H281", "H282"], "harmonic_modes_per_cm": {"start": [497, 511, 572, 704, 748, 3688], "top": ["238i", 560, 590, 950, 979, 2121], "end": [528, 562, 647, 916, 975, 2587], "H₂ in the gas": [4437]}, "zero_point_energy_to_add_eV": {"barrier": {"H": -0.094, "D": -0.067}, "top_over_H₂_in_the_gas": {"H": 0.05, "D": 0.03}, "reverse_barrier": {"H": -0.063, "D": -0.044}, "reaction_energy": {"H": -0.031, "D": -0.022}}}, "rates": {"about": "Estimates as (kT/h) exp(−barrier/kT), with any zero-point term above, and with no entropy or tunnelling. They are for atoms that already lie as at that end, so the supply of a reactant isn't in them. A barrier under 0.15 eV has none, nor has a path with no top between its ends, or an end that is held or that lies over a dip. The isotope ratio is from the harmonic partition functions of the modes above. An error of 0.1 eV is a factor of 18 at 125 °C, and of 6 at 400 °C.", "reverse at 125 °C": {"log10_per_second": {"HISS": 10.7, "LC-ωPBE": 9.8}, "spread_in_decades": 0.9, "rate_over_that_with_D_for_every_moving_H": 1.9}, "reverse at 400 °C": {"log10_per_second": {"HISS": 11.8, "LC-ωPBE": 11.3}, "spread_in_decades": 0.5, "rate_over_that_with_D_for_every_moving_H": 1.7}}, "electrons_in_HSE06": {"gap of 4H-SiC, eV": 3.13, "start": {"iao_charges": {"H281": 0.0, "H282": 0.03, "C6": -0.87}, "hirshfeld_spins": {"C6": 0.49, "H282": 0.12}, "localised orbitals over the valence edge of 4H-SiC": [{"eV": 0.0, "spin": "up", "filling": 1.0, "largest_shares": {"C6": 0.35, "H282": 0.11, "H281": 0.07, "C39": 0.06}}, {"eV": 2.4, "spin": "down", "filling": 0.0, "largest_shares": {"C6": 0.41, "H282": 0.12, "H281": 0.08}}]}, "top": {"iao_charges": {"H281": 0.05, "H282": 0.04, "C6": -0.91}, "hirshfeld_spins": {"C6": 0.39, "H282": 0.23, "H281": 0.07}, "localised orbitals over the valence edge of 4H-SiC": [{"eV": 0.26, "spin": "up", "filling": 1.0, "largest_shares": {"C6": 0.33, "H282": 0.21, "H281": 0.09}}, {"eV": 2.74, "spin": "down", "filling": 0.0, "largest_shares": {"C6": 0.32, "H282": 0.23, "H281": 0.09}}]}, "end": {"iao_charges": {"H281": 0.18, "H282": 0.0, "C6": -0.99}, "hirshfeld_spins": {"H282": 0.57}, "localised orbitals over the valence edge of 4H-SiC": [{"eV": -0.25, "spin": "up", "filling": 1.0, "largest_shares": {"H282": 0.36}}]}}, "ends_in_HSE06": {"start": [{"atom": "H281", "bonds_angstrom": {"H282": 0.768}}, {"atom": "H282", "bonds_angstrom": {"H281": 0.768}}, {"atom": "C6", "bonds_angstrom": {"Si22": 1.838, "Si24": 1.84, "Si21": 1.843}, "bond_angles_degrees": [114.8, 115.2, 115.8]}], "end": [{"atom": "H281", "bonds_angstrom": {"C6": 1.106}}, {"atom": "H282", "bonds_angstrom": {}}, {"atom": "C6", "bonds_angstrom": {"H281": 1.106, "Si22": 1.858, "Si24": 1.864, "Si21": 1.866}, "bond_angles_degrees": [106.2, 107.1, 108.5, 111.3, 111.6, 111.9]}]}, "near_atoms_in_HSE06_angstrom": {"start": {"H282": [-0.13, 0.02, -0.09], "H281": [0.21, -0.05, 0.59], "O277": [-1.98, -0.95, -0.37], "O230": [0.63, 1.98, -0.74], "C6": [0.53, -0.06, 2.27], "O263": [1.76, -1.61, -0.44], "O266": [0.47, -0.41, -2.56], "H187": [-2.41, 0.62, 1.01], "Si197": [1.85, -0.79, -1.82], "Si200": [-1.74, -2.4, 0.27], "Si22": [-0.74, 1.2, 2.68], "O225": [2.65, 0.55, -1.44], "Si203": [-0.2, 3.06, 0.12], "O254": [-1.91, 0.6, -2.49], "Si195": [-2.76, -0.53, -1.71], "Si21": [0.08, -1.79, 2.72], "C15": [-2.44, 0.67, 2.1], "Si24": [2.26, 0.44, 2.64], "C5": [1.35, -2.99, 2.05], "C37": [-0.75, 1.2, 4.57], "C36": [0.1, -1.79, 4.6], "C39": [2.25, 0.45, 4.55], "Si51": [0.53, -0.04, 5.17]}, "top, those over 0.1 Å from the start": {"H282": [0.0, 0.0, 0.0], "H281": [0.29, -0.05, 0.78]}, "end, those over 0.1 Å from the start": {"H282": [-0.03, -0.03, -0.42], "H281": [0.48, -0.08, 1.02], "C6": [0.52, -0.06, 2.12], "O266": [0.53, -0.41, -2.67]}}, "run_times": ["r²SCAN relaxation in our DFT code (280 atoms): 42 s on 16 vCPUs (AMD EPYC).", "r²SCAN single point with a search for lower states in our DFT code, 5 runs (279 to 281 atoms): 101 to 227 s each on 16 vCPUs (AMD EPYC, Intel Xeon).", "sketches of the reaction's routes from a model of springs: 4 s on 2 vCPUs (AMD EPYC).", "searches for saddles and their ends with a learned potential, and not DFT (281 atoms): 40 s on one shared H100.", "r²SCAN single point in our DFT code, 2 runs (281 atoms): 82 to 97 s each on 16 vCPUs (AMD EPYC, Intel Xeon).", "r²SCAN relaxation of a reaction's end in our DFT code, 5 runs (279 to 281 atoms): 79 to 181 s each on 16 vCPUs (AMD EPYC, Intel Xeon).", "r²SCAN elastic band in our DFT code (281 atoms): 1,136 s on 16 vCPUs (AMD EPYC).", "HSE06 relaxation in our DFT code (280 atoms): 280 s on 16 vCPUs (AMD EPYC).", "HSE06 single point with a search for lower states in our DFT code (280 atoms): 37 s on one H200.", "HSE06 relaxation of a reaction's end in our DFT code, 3 runs (279 to 281 atoms): 580 to 904 s each on 16 vCPUs (AMD EPYC, AMD EPYC 9755, Intel Xeon).", "HSE06 elastic band in our DFT code (281 atoms): 3,941 s on 32 vCPUs (AMD EPYC).", "HSE06 single point with a search for lower states in our DFT code, 4 runs (279 to 281 atoms): 465 to 766 s each on 32 vCPUs (AMD EPYC, Intel Xeon).", "HISS single point with a search for lower states in our DFT code, 4 runs (279 to 281 atoms): 434 to 997 s each on 32 vCPUs (AMD EPYC, Intel Xeon).", "HISS single point with a search for lower states in our DFT code (280 atoms): 70 s on one H200.", "RPBE single point with a search for lower states in our DFT code, 5 runs (279 to 281 atoms): 83 to 353 s each on 16 vCPUs (AMD EPYC, Intel Xeon).", "r²SCAN+rVV10 single point with a search for lower states in our DFT code, 5 runs (279 to 281 atoms): 80 to 338 s each on 16 vCPUs (AMD EPYC, Intel Xeon).", "LC-ωPBE single point with a search for lower states in our DFT code, 4 runs (279 to 281 atoms): 1,087 to 2,807 s each on 32 vCPUs (AMD EPYC, Intel Xeon).", "LC-ωPBE single point with a search for lower states in our DFT code (280 atoms): 61 s on one H100.", "r²SCAN displacements of hydrogen in our DFT code, 3 runs (281 atoms): 700 to 768 s each on 16 vCPUs (Intel Xeon, Intel Xeon 6975P-C)."]}